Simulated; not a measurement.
{"formula": "PtSnS", "space_group": "P2_13", "property": "elastic stiffness", "method": {"name": "r²SCAN, from the stresses under strains of about 1% with the atoms relaxed, at 0 K", "program": "dft", "known_error": "In our tests of r²SCAN on semiconductors and insulators without moments, the bulk modulus was typically 6% from the measured one (167 crystals), and the shear modulus 4%, mostly too high (57)."}, "notes": ["The constants are the independent ones, in Voigt's notation.", "The first three moduli are a polycrystal's, as Hill's means of Reuss's and Voigt's bounds, and they give the sound speeds and the Debye temperature. The hydrostatic bulk modulus is a single crystal's, in the limit of zero pressure. The minimum conductivity is Cahill's estimate of what vibrations alone would carry in the same solid fully disordered, at high temperature, and isn't the crystal's.", "An elastically stable crystal can still have unstable vibrations.", "The values leave out spin–orbit coupling."], "values": {"bulk_modulus_GPa": 124, "shear_modulus_GPa": 66.3, "young_modulus_GPa": 169, "poisson_ratio": 0.27, "elastically_stable": true, "elastic_constants_GPa": {"C11": 232, "C12": 70.1, "C44": 57.9}, "density_g_per_cm3": 9.81, "hydrostatic_bulk_modulus_GPa": 124, "bulk_modulus_bounds_GPa": [124, 124], "shear_modulus_bounds_GPa": [65.4, 67.2], "universal_anisotropy_index": 0.14, "bulk_over_shear_modulus": 1.87, "young_moduli_along_x_y_z_GPa": [200, 200, 200], "linear_compressibilities_along_x_y_z_per_TPa": [2.68, 2.68, 2.68], "longitudinal_sound_speed_km_per_s": 4.65, "transverse_sound_speed_km_per_s": 2.6, "mean_sound_speed_km_per_s": 2.89, "debye_temperature_K": 320, "minimum_lattice_thermal_conductivity_W_per_m_K": 0.76}, "measured": ["Measured on PtSnS (orthorhombic): density 10.06 g/cm³ (X-ray density)."], "structure": {"cell": {"a": 6.163}, "sites": [["Pt", "4a", 0.0102, 0.0102, 0.0102], ["Sn", "4a", 0.3808, 0.3808, 0.3808], ["S", "4a", 0.6187, 0.6187, 0.6187]], "relaxed_in": "r²SCAN", "starting_structure": "a calculated one from the Materials Project"}, "ground_state": {"method": "r²SCAN", "program": "dft", "energy_above_hull_meV_per_atom": 0, "magnetic_order": "none"}, "notes_on_the_results": {"notes": ["The remaining notes are on the crystal's structure and ground state.", "At its size, the gap in r²SCAN is typically 20 to 40% too narrow, by our tests, and can be under half the real one."]}, "run_times": {"this_property": ["r²SCAN relaxation in a fixed cell for the elastic constants, 2 runs (12 atoms, 250 k-points): 31 s (4 steps) and 40 s (5 steps) on 16 vCPUs (AMD EPYC)."]}}